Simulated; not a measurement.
{"formula": "Sc4IrGa3", "space_group": "P4/mmm", "property": "Mössbauer parameters", "of": {"nucleus": "193Ir"}, "method": {"name": "r²SCAN", "program": "dft", "known_error": "These runs use's own PAW data, which differ from the ground state's."}, "notes": ["Spin–orbit coupling is left out, which can move the gradients at and beside Ir. In our tests it moved some heavy elements' by next to nothing, and Bi's in Bi₂Se₃ by over half."], "values": {"sites": {"Ir": {"isomer_shift_mm_per_s": 1.32, "quadrupole_splitting_mm_per_s": -0.99, "Vzz_1e21_V_per_m2": -6.41, "asymmetry": 0, "Vzz_axis": "along c"}}}, "structure": {"cell": {"a": 3.31, "c": 13.227}, "sites": [["Sc", "2g", 0, 0, 0.1163], ["Sc", "2g", 0, 0, 0.3708], ["Ir", "1c", 0.5, 0.5, 0], ["Ga", "1d", 0.5, 0.5, 0.5], ["Ga", "2h", 0.5, 0.5, 0.243]], "relaxed_in": "r²SCAN", "starting_structure": "a calculated one from the Alexandria database"}, "ground_state": {"method": "r²SCAN", "program": "dft", "energy_above_hull_meV_per_atom": 29, "magnetic_order": "none"}, "notes_on_the_results": {"notes": ["The parameters are for atoms at rest. Velocities are for the γ ray of 73 keV. The splitting has the sign of eQVzz, for the ground level's tabulated quadrupole moment Q of +751 mb (Stone, IAEA, INDC(NDS)-0833, 2021).", "By Löwdin's projections in the DFT code, Ir's d orbitals hold 8.09 electrons, and dxy + dx²−y² − (dxz + dyz)/2 − dz² is +0.02, with z along the axis of Vzz. These counts move charge from anions to cations, so they compare only between sites with like neighbours, and to about 0.03 electron. A positive imbalance makes Vzz more positive, but uneven p orbitals, which aren't counted, often outweigh it.", "The isomer shift is against Ir metal, from the density at the nucleus by a straight line that is fitted to the measured shifts of 7 sites. So few sites make the known error itself unsure, and five of them are complex ions, which we calculated in salts of our own choice."]}, "run_times": {"this_property": ["r²SCAN single point with electric field gradients (8 atoms, 2,704 k-points): 26 s on 4 vCPUs (AMD EPYC).", "r²SCAN single point with electric field gradients on a coarser k-mesh as a check (8 atoms, 1,350 k-points): 64 s on 4 vCPUs (Intel Xeon).", "r²SCAN single point (8 atoms, 676 k-points): 23 s on 4 vCPUs (AMD EPYC).", "Together these used 7.5 vCPU-minutes."]}}